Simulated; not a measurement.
{"material": "amorphous Ta₄₅Si₃₀Hf₂₅ oxide", "family": "optical oxide films and glasses", "design": {"base": "Ta", "second": "Hf", "second_percent": 25, "third": "Si", "third_percent": 30, "fourth": null, "fourth_percent": 0}, "nominal_atomic_percent": {"Hf": 7.75, "O": 68.99, "Si": 9.3, "Ta": 13.95}, "method": "One cell of this glass, which learned potentials quenched from the melt and DFT then relaxed. One cell's values scatter about the glass's. Springs kept the hot anions from pairing. So fast a quench leaves more disorder than a real glass has, and the composition may really crystallise or unmix. VASP then calculated the cells in r²SCAN+rVV10 at one k-point, without spin. A cell counts as relaxed if no force is over 0.15 eV/Å. A learned potential proposes how the ions follow a strain or a field, and directions in which it slides are pinned. That can leave one cell's modulus a fifth too high. The moduli are Voigt's averages, an upper bound. Neighbours are counted within 1.32 times the cation's usual distance to its three nearest anions, and their means are over the cations. The mean bond length averages each kind of bond's median. The formation energy is from the elements' crystals and molecules, whose runs had their own cutoff and k-meshes, with no correction. The electrons' responses are plain r²SCAN's. The spectrum is of independent electrons on a finer mesh, with the empty bands raised by HSE06's shift. Tauc's line is fitted where α is 30,000 to 200,000 per cm, and no gap is given where it ends well below the cells' lowest transitions. The index is at 633 nm, from ε∞ in a finite field, with that spectrum's dispersion.", "check_against_measurements": {"summary": "Against measurements on dense films and bulk glasses of oxides and oxynitrides, this method's mean error, and its root-mean-square error in a change, were: density 1% low and 5% (45 cases); Young's modulus 18% low and 21% (29 cases); index 1% high and 3% (34 cases); dielectric constant κ 3% low and 37% (76 cases); Tauc gap 13% low and 23% (31 cases, and 1 with no value). Over amorphous materials of all sorts, they were 1% high and 2% for 50 bond lengths, and 1% high and 13% for 53 coordination numbers. No formation energy or thermal conductivity was compared.", "properties": {"density": {"bar": "met", "least_change_taken_as_resolved": "12%"}, "Young's modulus": {"bar": "missed, with an error in a change of 21% (23% among films), against a bar of 11% and 64% for predicting no change", "least_change_taken_as_resolved": "26%"}, "refractive index": {"bar": "missed, with an error in a change of 4.1% among films, against a bar of 3.5% and 19% for predicting no change", "least_change_taken_as_resolved": "7%"}, "dielectric constant κ": {"bar": "missed, with an error in a change of 37% (45% among films), against a bar of 15% and 90% for predicting no change", "least_change_taken_as_resolved": "57%"}, "Tauc gap": {"bar": "missed, with an error in a change of 23%, against a bar of 9% and 39% for predicting no change", "least_change_taken_as_resolved": "26%"}, "mean bond length": {"bar": "missed, with an error in a change of 2.7% among films, against a bar of 2% and 22% for predicting no change", "least_change_taken_as_resolved": "4%"}, "mean coordination number": {"bar": "missed, with an error in a change of 13% (15% among films), against a bar of 10% and 69% for predicting no change", "least_change_taken_as_resolved": "17%"}}}, "atoms_in_the_cell": {"Hf": 8, "O": 69, "Si": 9, "Ta": 14}, "density_g_per_cm3": 6.337, "youngs_modulus_gpa": 89.219, "mean_coordination": 5.194, "mean_bond_length_angstrom": 1.921, "formation_energy_ev_per_atom": -3.152, "static_dielectric_constant": 12.9, "refractive_index": 1.902, "tauc_gap_ev": 4.908, "bulk_modulus_gpa": 72.735, "shear_modulus_gpa": 34.432, "electronic_dielectric_constant": 3.505, "hse06_gap_between_levels_at_gamma_ev": 4.613, "failures": [], "structure_from_the_learned_potential": {"cubic_cell_side_angstrom": 11.212, "positions_angstrom": {"Hf": [[4.198, 0.965, 7.505], [9.132, 10.865, 9.18], [5.62, 2.966, 10.42], [7.349, 1.813, 7.211], [1.425, 11.075, 10.431], [5.379, 2.209, 4.51], [10.571, 2.575, 8.67], [2.966, 4.212, 6.445]], "O": [[8.048, 4.885, 4.608], [0.88, 0.086, 4.24], [6.537, 3.428, 6.189], [5.002, 10.384, 7.682], [6.52, 6.654, 4.296], [0.764, 8.636, 3.314], [9.013, 0.562, 11.04], [5.736, 1.928, 8.573], [8.92, 4.375, 2.523], [0.824, 3.125, 2.728], [11.21, 1.51, 6.865], [1.489, 7.332, 1.159], [5.35, 6.905, 8.663], [4.31, 1.245, 3.161], [5.943, 0.735, 5.977], [6.65, 9.894, 4.48], [0.198, 6.094, 3.001], [5.155, 4.238, 4.146], [1.541, 4.698, 0.593], [3.709, 3.413, 9.928], [0.904, 9.303, 9.873], [10.537, 4.207, 4.857], [2.385, 2.673, 7.704], [7.405, 3.042, 0.285], [10.131, 7.88, 1.452], [3.761, 6.078, 1.065], [2.853, 5.023, 3.35], [10.856, 4.159, 7.503], [7.873, 8.6, 6.517], [7.529, 8.077, 1.88], [1.071, 2.723, 9.999], [1.29, 5.389, 5.684], [8.508, 5.925, 0.836], [4.845, 3.501, 1.199], [7.164, 5.86, 7.253], [5.337, 8.272, 6.32], [3.127, 7.676, 7.672], [5.214, 1.102, 0.06], [6.402, 4.59, 9.508], [7.686, 10.919, 7.579], [9.693, 3.994, 9.956], [2.88, 0.907, 9.321], [10.984, 0.521, 9.287], [10.403, 10.421, 2.447], [4.513, 5.748, 6.389], [2.825, 10.587, 0.612], [2.692, 1.97, 1.0], [0.423, 0.781, 0.758], [8.987, 7.435, 4.073], [10.076, 9.23, 8.147], [7.701, 6.896, 9.779], [7.966, 11.079, 2.125], [2.642, 0.249, 6.41], [10.322, 7.404, 10.113], [2.412, 5.173, 8.06], [6.328, 5.596, 2.073], [10.365, 9.608, 5.097], [2.421, 6.681, 10.107], [10.255, 2.744, 0.905], [8.474, 9.415, 10.486], [7.16, 2.339, 3.65], [4.183, 2.571, 6.129], [10.15, 6.471, 6.359], [1.839, 3.011, 5.075], [5.245, 10.158, 1.9], [9.753, 1.746, 3.171], [8.755, 1.748, 8.641], [0.714, 7.274, 8.155], [8.798, 2.229, 5.864]], "Si": [[0.017, 10.01, 3.753], [0.29, 7.535, 2.196], [4.603, 7.211, 7.268], [10.932, 5.058, 6.216], [11.102, 8.344, 9.038], [2.55, 2.554, 9.303], [2.291, 6.168, 0.398], [2.167, 6.68, 8.526], [6.711, 6.024, 8.857]], "Ta": [[6.886, 9.72, 2.62], [4.11, 0.501, 1.369], [8.807, 7.715, 11.158], [8.89, 4.051, 0.416], [4.618, 4.894, 2.285], [6.369, 9.917, 6.442], [1.101, 4.641, 3.786], [7.932, 6.121, 2.944], [9.427, 8.095, 5.729], [1.312, 1.266, 5.663], [6.395, 5.256, 5.608], [8.817, 3.011, 4.16], [9.754, 0.736, 1.494], [1.082, 2.833, 0.887]]}}, "structure_relaxed_by_dft": {"cubic_cell_side_angstrom": 11.169, "positions_angstrom": {"Hf": [[4.203, 0.906, 7.529], [9.114, 10.834, 9.105], [5.585, 2.951, 10.384], [7.329, 1.79, 7.176], [1.415, 10.992, 10.372], [5.342, 2.192, 4.51], [10.533, 2.569, 8.624], [2.974, 4.197, 6.393]], "O": [[8.022, 4.878, 4.606], [0.928, 0.1, 4.264], [6.492, 3.397, 6.161], [5.053, 10.319, 7.74], [6.483, 6.641, 4.273], [0.771, 8.623, 3.34], [8.997, 0.56, 10.951], [5.75, 1.912, 8.558], [8.908, 4.348, 2.526], [0.812, 3.1, 2.715], [11.14, 1.477, 6.817], [1.504, 7.325, 1.175], [5.316, 6.946, 8.605], [4.269, 1.219, 3.165], [5.895, 0.713, 5.967], [6.69, 9.873, 4.462], [0.163, 6.084, 2.993], [5.1, 4.221, 4.165], [1.555, 4.698, 0.594], [3.684, 3.377, 9.844], [0.839, 9.239, 9.784], [10.499, 4.189, 4.836], [2.266, 2.652, 7.621], [7.367, 3.014, 0.296], [10.111, 7.91, 1.445], [3.791, 6.09, 1.057], [2.85, 5.04, 3.33], [10.826, 4.153, 7.481], [7.777, 8.508, 6.539], [7.513, 8.04, 1.859], [1.046, 2.737, 9.951], [1.293, 5.384, 5.664], [8.532, 5.917, 0.858], [4.807, 3.495, 1.193], [7.122, 5.825, 7.248], [5.244, 8.28, 6.222], [3.071, 7.649, 7.619], [5.195, 1.082, 0.056], [6.316, 4.607, 9.502], [7.706, 10.874, 7.509], [9.642, 3.975, 9.917], [2.845, 0.905, 9.276], [10.965, 0.506, 9.207], [10.404, 10.414, 2.434], [4.491, 5.751, 6.352], [2.813, 10.516, 0.585], [2.687, 1.95, 1.01], [0.431, 0.781, 0.712], [8.948, 7.448, 4.129], [10.026, 9.085, 7.988], [7.631, 6.883, 9.78], [7.947, 11.057, 2.083], [2.652, 0.185, 6.456], [10.259, 7.322, 10.061], [2.452, 5.115, 8.039], [6.362, 5.536, 2.078], [10.278, 9.636, 5.079], [2.434, 6.666, 10.068], [10.216, 2.722, 0.898], [8.466, 9.378, 10.379], [7.116, 2.345, 3.642], [4.148, 2.534, 6.149], [10.088, 6.445, 6.339], [1.845, 3.023, 5.029], [5.229, 10.11, 1.913], [9.707, 1.724, 3.165], [8.725, 1.74, 8.606], [0.692, 7.145, 8.116], [8.787, 2.249, 5.868]], "Si": [[0.029, 10.007, 3.766], [0.298, 7.531, 2.21], [4.555, 7.222, 7.207], [10.894, 5.051, 6.191], [11.029, 8.234, 8.961], [2.498, 2.552, 9.219], [2.308, 6.165, 0.407], [2.166, 6.619, 8.493], [6.65, 6.031, 8.837]], "Ta": [[6.881, 9.688, 2.604], [4.084, 0.481, 1.365], [8.77, 7.704, 11.131], [8.848, 4.042, 0.426], [4.624, 4.901, 2.282], [6.353, 9.866, 6.411], [1.099, 4.622, 3.756], [7.95, 6.13, 2.965], [9.409, 8.125, 5.823], [1.364, 1.273, 5.7], [6.361, 5.235, 5.59], [8.792, 3.007, 4.152], [9.716, 0.742, 1.471], [1.08, 2.824, 0.868]]}}, "run_times": ["melt and quench on the learned potential PET-MAD-S 1.6 (with VASP's single points, to correct its pressure), 6 runs (100 to 103 atoms): 5,481 to 6,500 s each on 4 vCPUs (AMD EPYC).", "r²SCAN+rVV10 relaxation in VASP, 6 runs (100 to 103 atoms): 415 to 795 s each on 16 vCPUs (AMD EPYC, Intel Xeon).", "r²SCAN response to a field in VASP, 4 runs (100 atoms): 2,404 to 4,610 s each on 16 vCPUs (AMD EPYC).", "r²SCAN+rVV10 force constants in VASP, 4 runs (100 atoms): 477 to 1,068 s each on 16 vCPUs (AMD EPYC, Intel Xeon).", "r²SCAN+rVV10 elastic constants in VASP, 6 runs (100 to 103 atoms): 898 to 2,275 s each on 16 vCPUs (AMD EPYC, Intel Xeon).", "HSE06 levels in VASP, 4 runs (100 atoms): 171 to 336 s each on 16 vCPUs (AMD EPYC, Intel Xeon).", "r²SCAN optical spectrum in VASP, 4 runs (100 atoms): 476 to 1,187 s each on 16 vCPUs (AMD EPYC, Intel Xeon).", "r²SCAN response to a field in VASP (again, by damped steps, as the Born charges had missed their sum rule) (100 atoms): 1,612 s on 16 vCPUs (Intel Xeon)."]}